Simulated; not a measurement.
{"title": "A matched pair for the selective deposition of Ru: Ru(EtCp)₂, with SiMe₂(NMe₂)₂ as the inhibitor, on Ru(0001) and on TiO₂", "precursor": "Ru(EtCp)₂ [bis(ethylcyclopentadienyl)ruthenium]", "inhibitor": "SiMe₂(NMe₂)₂ [bis(dimethylamino)dimethylsilane]", "co-reactant": "H₂ [hydrogen]", "series": ["Selective deposition: each precursor, after SiMe₂(NMe₂)₂ [bis(dimethylamino)dimethylsilane], on two surfaces. The first is bare Ru(0001), and the second is amorphous TiO₂ with 4.1 OH per nm²", "Selective deposition: Ru(EtCp)₂ [bis(ethylcyclopentadienyl)ruthenium], after each inhibitor, on two surfaces. The first is bare Ru(0001), and the second is amorphous TiO₂ with 4.1 OH per nm²", "Selective deposition: Ru(EtCp)₂ [bis(ethylcyclopentadienyl)ruthenium], after SiMe₂(NMe₂)₂ [bis(dimethylamino)dimethylsilane], on two surfaces. The first is bare Ru(0001), and the second is each member in turn"], "method": "Plane-wave PAW DFT, on periodic slabs. Learned potentials quenched any glass and proposed the poses and paths, and r²SCAN+rVV10 refined the lowest, so it gives the structures, bond lengths and charges. The other functionals' energies are single points on those structures, with hybrids only where the slab has a gap. A lower pose or path may exist, and only a few sorts of first reaction were searched. On a layer those were up to three sorts at what is left of the surface, and one attack on the inhibitor.", "known_errors": "Such calculations failed our test of whether they predict a measured selectivity. A kinetic rule, which we fixed beforehand, turned their energies into a call of growth on one surface, on the other, or with no selectivity. It was right for 22 of 50 published cases (44%), where always saying “no selectivity” is right for 25. Of the 25 selective cases it got 6 and had 3 backwards, and it called 9 of the other 25 selective. Where all the functionals agreed it was right for 19 of 38. On 24 further cases it got 11, as does that same guess. This tests the slabs, the energies and that rule together, and says nothing of any one energy's accuracy. The simpler comparisons of rates that are given here weren't tested themselves, and neither they nor the methods' agreement should be read as a forecast of whether or where a film grows. Each surface is one small, ideal patch, which is taken to stay as it is. A rate is that of the most reactive site that was found, however scarce, so a face with few such sites can seem as reactive as one with many. Steps, grain boundaries, dirt, later reactions, the precursor's decomposition in the gas and the growth of nuclei are left out, so a ratio of first steps' rates isn't a film's selectivity. This method's transition states missed our check against measurements: r²SCAN+rVV10 put 18 of 19, mostly of small molecules on silicon and metals, lower against the gas than experiments do, and was off by 0.38 eV on average (76% of their mean size, or 3.7 decades in a rate at 250 °C), and rev-vdW-DF2 by 0.30 eV (59%). A second check judged r²SCAN+rVV10's mean errors by pass marks that we fixed beforehand. Its measurements are mostly of small molecules, and its desorptions mostly of weakly bound ones, near 200 K. The 55 free-energy barriers to desorption from metals were 22% off, mostly too high, which passes, but is no better than guessing one value for all (rev-vdW-DF2 was 30% off, mostly too low, and misses). Without Au and Ag r²SCAN+rVV10's error is 32%, which would miss. The 31 on bare oxides and graphite were 18% off, which passes (rev-vdW-DF2 was 29% off, and misses). The 20 prefactors of desorption were 1.5 decades off, mostly too high, which only just passes, but is no better than guessing one value for all. The 16 free-energy barriers to a first reaction on metals were 26% off, mostly too low, which misses (rev-vdW-DF2 was 26% off, mostly too low, and misses). The 14 free-energy barriers to a layer's decomposition on metals were 51% off, mostly too high, which misses, and is no better than guessing one value for all (rev-vdW-DF2 was 50% off, and misses). The worst was four times too high, in a perfect layer that left its fragments no free site, and 3 more layers gave no value. The 10 chances that a precursor reacts at a collision were 4.2 decades off, too high in 8, which misses, and is no better than guessing one value for all (rev-vdW-DF2 was 4.0 decades off, too high in 8, and misses). About half of those references are our estimates from the dose that saturates a face, whereas the calculation is for its best site. The 12 chances that H₂ or CH₄ reacts at a collision with a metal were 1.6 decades off, too high in 12, which passes (rev-vdW-DF2 was 1.0 decades off, too high in 10, and passes). The 43 full layers' densities were 27% off, which misses. On metals the outcome was right for 42 of 43 molecules that react on heating, and 18 of 27 that leave whole, which misses. Another 5 of its slowest cases hadn't ended. No rate was checked for a precursor of Mo, Ru or Hf, on a native oxide, or for any precursor on a layer.", "definitions": "Energies are electronic ones, in eV, with no zero-point term. A binding energy, a top and a reaction energy count from the surface and the molecule apart, and are negative where they lie lower. A reaction's top is its highest saddle, or what stands in for one, and its products may lie higher still. Its barrier is that top above the whole molecule's bound state, as it's given. No barrier was searched between that state and the gas or a path's start, so the desorption barrier is taken as the binding's size. A reaction's values are those of the site where its path was followed, and its product may lie lower at another. A table of the fastest reaction's rates takes each method's own fastest at each temperature. But on a layer each reaction's way in from the gas was followed too, and gives the top where it's the harder step. A layer's loss counts from the intact layer, with any co-reactant apart. It's that of one of the better-held molecules, so a weaker one may go sooner, and the last ones later. A method that has no value for it is given r²SCAN+rVV10's in the fates. Those and the uptakes are a freshly dosed layer's, before any co-reactant. A star marks what is bound to the surface, and ·H a molecule or ligand that has taken up a hydrogen.", "rates": {"about": "Rates are by transition-state theory, from each named method's energies on r²SCAN+rVV10's structures, with a value for each temperature. The spread is the range of the methods' logarithms. rev-vdW-DF2 and optB88-vdW are close kin, so their agreement shows little. Gases are ideal, with their translation, rigid rotation, symmetry number and spin. Calculated vibrations are r²SCAN+rVV10's harmonic ones, of the whole molecule and of the surface's light atoms that it engages. A small imaginary one counts as real, and any under 50 cm⁻¹ is raised to that. Estimated vibrations come from a rule of ours, which turns a gas's rigid motions into soft vibrations and is fitted to calculated ones, so their prefactors are only typical ones. On 919 calculated states, most of them outside that fit, it misses the free energy's thermal part by 12% on average (about 13-fold in a rate at 280 °C), and by far more with bulky ligands, so it's shifted to match a like calculated state where there is one. For a bulky precursor that is bonded or reacting on an insulator's layer, that shift instead comes from fits of ours to how tightly its structure is held, made on about 4,000 calculated states. With each face left out in turn, they miss those states' thermal part by 5% on average (about threefold in a rate at 250 °C). They're less sure in the most crowded states, and at a top that is no saddle. On a conductor's layer the same fits are used, and are less sure, since they were made on insulators. They're corrected there by half of their mean miss on the clean face, for that precursor or else for others. Every site is taken to cover 0.2 nm², to match the calculated one, to ignore its neighbours and to trap each molecule that strikes it while it's empty. Desorption follows from that by detailed balance. “At once” marks a constant over kT/h, about 10¹³ s⁻¹, where this theory fails and no spread is given. A reaction's rate is how fast an unreacted site is converted for good, if that were its only reaction. A product can fall back until its by-product leaves, or until a further step uses it up, which is assumed to take a second. Only the time that a site spends unreacted is counted, so a rate can exceed that step's. A layer's group that leaves as a molecule counts as lost only once it's in the gas. An H atom that splits off an arriving molecule on a metal is assumed not to return. The rate includes the wait for a molecule, so it can't exceed the collisions, and methods that all reach that limit may still differ on the barrier. Tunnelling, other conformers and a weakly bound molecule's free gliding are left out, so the spread isn't the whole error. These are single steps on an ideal face, and not rates of growth.", "celsius": [150, 250, 350], "pressures_Pa": {"precursor": 10, "inhibitor": 100, "co-reactant": 100}}, "surfaces": {"Ru(0001)": {"is": "bare Ru(0001)", "work_function_eV": {"r²SCAN+rVV10": 5.15}}, "TiO₂": {"is": "amorphous TiO₂ with 4.1 OH per nm²", "note": "This is one patch of 1.5 nm² of one glass, whose sites differ from each other and from other patches'. It has a hollow about 5 Å deep. In r²SCAN+rVV10 its three water molecules gain 1.35, 1.05 and 0.44 eV in turn, so the last is too weakly bound to stay even in moist air, and the second would probably desorb in a hot, dry reactor.", "slab's_band_edges_from_the_vacuum_eV": {"r²SCAN+rVV10": {"highest_filled": -7.82, "lowest_empty": -4.6}, "HSE06-D3(BJ)": {"highest_filled": -8.55, "lowest_empty": -4.15}}}}, "precursor_on_the_clean_surfaces": {"Ru(0001)": {"doubts": ["Some of these results are doubtful; see the notes after them."], "whole_molecule": {"shortest_distances_Å": {"its Ru to the face's Ru": 2.56, "its C to the face's Ru": 2.14}, "its_most_stretched_bond": "Ru–C, by 114%", "bader_charge_of_the_bound_molecule_e": -0.38, "binding_energy_eV": {"r²SCAN+rVV10": -3.15, "rev-vdW-DF2": -2.7, "optB88-vdW": -2.62, "spread": "0.53 eV (17%)"}, "vibrations": "calculated", "desorption": {"log10_prefactor_per_second_at_250_C": 18.1, "log10_rate_constant_per_second": {"r²SCAN+rVV10": [-20.3, -13.0, -8.0], "rev-vdW-DF2": [-15.0, -8.6, -4.3], "optB88-vdW": [-14.0, -7.9, -3.7], "spread": [6.3, 5.1, 4.3]}}}, "fastest_reaction_by_r²SCAN+rVV10_at_250_C": {"equation": "Ru(EtCp)₂ → C₁₄H₁₇Ru* + H*, by C–H scission", "doubts": ["Its top is the highest structure on the lowest way through all that DFT's search calculated, and may be no true saddle.", "Some of these results are doubtful; see the notes after them."], "sort": "scission of one of its C–H bonds", "lengths_at_its_top_Å": {"C–H, parting": 1.44}, "bader_charge_of_the_gas's_atoms_at_its_end_e": -0.59, "reaction_energy_eV": {"r²SCAN+rVV10": -3.94, "rev-vdW-DF2": -3.44, "optB88-vdW": -3.31, "spread": "0.63 eV (16%)"}, "vibrations": "calculated", "log10_prefactor_per_second_at_250_C": 13.0, "notes_on_the_results": {"doubts": ["An approximate top stands in for its transition state, so its rate is rough.", "On its path the molecule comes near its periodic image, so the values include that contact."]}}, "other_reactions": [{"equation": "Ru(EtCp)₂ → Ru(EtCp)* + EtCp*", "no_result": "DFT followed it, but its top, its product or its rate was unsound, so its values are left out. As calculated it wasn't clearly faster than those that are given, though it might be."}], "notes_on_the_results": {"doubts": ["The bound molecule comes within 2.3 Å of its periodic image, so its energy includes that contact.", "The bound molecule has a bond far longer than in the gas (Ru–C, by 114%), so it's only loosely called whole. Its binding, and the barriers that count from it, are those of a molecule that has already opened or partly come apart."]}}}, "inhibitor_on_the_clean_surfaces": {"Ru(0001)": {"whole_molecule": {"shortest_distances_Å": {"its N to the face's Ru": 2.3}, "its_most_stretched_bond": "Si–N, by 4%", "bader_charge_of_the_bound_molecule_e": 0.05, "binding_energy_eV": {"r²SCAN+rVV10": -2.08, "rev-vdW-DF2": -1.63, "optB88-vdW": -1.66, "spread": "0.45 eV (22%)"}, "vibrations": "calculated", "desorption": {"log10_prefactor_per_second_at_250_C": 20.5, "log10_rate_constant_per_second": {"r²SCAN+rVV10": [-3.6, 1.0, 4.1], "rev-vdW-DF2": [1.7, 5.3, 7.8], "optB88-vdW": [1.4, 5.0, 7.5], "spread": [5.3, 4.3, 3.7]}}}, "fastest_reaction_by_r²SCAN+rVV10_at_250_C": {"equation": "SiMe₂(NMe₂)₂ → C₆H₁₇N₂Si* + H*, by C–H scission", "doubts": ["Some of these results are doubtful; see the notes after them."], "sort": "scission of one of its C–H bonds", "lengths_at_its_top_Å": {"C–H, parting": 1.42}, "bader_charge_of_the_gas's_atoms_at_its_end_e": -0.55, "reaction_energy_eV": {"r²SCAN+rVV10": -2.75, "rev-vdW-DF2": -2.23, "optB88-vdW": -2.15, "spread": "0.60 eV (22%)"}, "vibrations": "calculated", "log10_prefactor_per_second_at_250_C": 12.3, "notes_on_the_results": {"doubts": ["Its reaction energy is that of a lower form of the product, to which no way was calculated."]}}, "other_reactions": [{"equation": "SiMe₂(NMe₂)₂ → SiMe₂(NMe₂)* + NMe₂*", "r²SCAN+rVV10": {"reaction_energy_eV": -2.41}, "notes_on_the_results": {"doubts": ["At 250 °C its product mostly falls back."]}}]}, "TiO₂": {"cell": "1.46 nm², 117 atoms before the gas, 1×1 k-points and 540 eV", "whole_molecule": {"shortest_distances_Å": {"its N to the face's Ti": 2.36}, "its_most_stretched_bond": "Si–N, by 4%", "bader_charge_of_the_bound_molecule_e": 0.26, "binding_energy_eV": {"r²SCAN+rVV10": -1.38, "rev-vdW-DF2": -1.15, "optB88-vdW": -1.41, "HSE06-D3(BJ)": -1.32, "ωB97M-V": -1.38, "spread": "0.26 eV (19%)"}, "vibrations": "calculated", "desorption": {"log10_prefactor_per_second_at_250_C": 20.7, "log10_rate_constant_per_second": {"r²SCAN+rVV10": [6.1, 8.9, 10.8], "rev-vdW-DF2": [8.9, 11.1, 12.7], "optB88-vdW": [5.7, 8.6, 10.5], "HSE06-D3(BJ)": [6.9, 9.5, 11.3], "ωB97M-V": [6.2, 9.0, 10.8], "spread": [3.2, 2.5, 2.2]}}}, "fastest_reaction_by_r²SCAN+rVV10_at_250_C": {"equation": "O–H* + SiMe₂(NMe₂)₂ → O–SiMe₂(NMe₂)* + HNMe₂", "doubts": ["Some of these results are doubtful; see the notes after them."], "sort": "exchange of its NMe₂ with the face's O–H", "lengths_at_its_top_Å": {"O–H, parting": 2.19, "H–N, forming": 1.02, "Si–O, forming": 3.04}, "reaction_energy_with_the_by_product_in_the_gas_eV": {"r²SCAN+rVV10": -1.45, "rev-vdW-DF2": -1.26, "optB88-vdW": -1.45, "HSE06-D3(BJ)": -1.53, "spread": "0.27 eV (19%)"}, "desorption_barrier_of_the_by_product_eV": {"r²SCAN+rVV10": 0.62, "rev-vdW-DF2": 0.56, "optB88-vdW": 0.76, "HSE06-D3(BJ)": 0.72, "spread": "0.20 eV (32%)"}, "vibrations": "calculated", "log10_prefactor_per_second_at_250_C": 11.4, "notes_on_the_results": {"doubts": ["Its saddle is very loose, or another motion's."]}}, "other_reactions": [{"equation": "SiMe₂(NMe₂)₂ → SiMe₂(NMe₂)* + NMe₂*", "doubts": ["Some of these results are doubtful; see the notes after them."], "r²SCAN+rVV10": {"reaction_energy_eV": -1.43}, "notes_on_the_results": {"doubts": ["At 250 °C its product mostly falls back.", "A path with a saddle 0.16 eV lower was passed over, for its poorer product or its other stages.", "Its reaction energy is that of a lower form of the product, to which no way was calculated."]}}]}}, "inhibitor_layers": {"Ru(0001)": {"form": "a layer of SiC₆H₁₇N₂ from SiMe₂(NMe₂)₂, held by C–Ru and N–Ru bonds (SiMe₂(NMe₂)₂ → SiC₆H₁₇N₂* + ½ H₂)", "molecules_in_the_cell": 3, "molecules_per_nm2": 1.9, "height_Å": 5.5, "bonds_to_the_face": {"C–Ru": {"for_each_molecule": 1.7, "mean_Å": 2.22}, "N–Ru": {"for_each_molecule": 1.3, "mean_Å": 2.29}}, "share_of_the_face_hidden_from_above": 0.93, "widest_opening_from_above_Å": 1.3, "widest_opening_with_one_missing_Å": 5.4, "energy_of_adding_the_first_eV": {"r²SCAN+rVV10": -2.2, "rev-vdW-DF2": -1.79, "optB88-vdW": -1.77, "spread": "0.43 eV (20%)"}, "loss_by_heat": {"equation": "C₆H₁₇N₂Si* → CH₂* + C₅H₁₅N₂Si*", "doubts": ["Only the scission of one of each molecule's Si–C bonds was searched. Its other bonds may part far sooner.", "Some of these results are doubtful; see the notes after them."], "reaction_energy_eV": {"r²SCAN+rVV10": -0.59, "rev-vdW-DF2": -0.53, "optB88-vdW": -0.32, "spread": "0.27 eV (46%)"}, "vibrations": "calculated and estimated", "log10_rate_of_crossing_its_top_per_molecule_per_second": {"r²SCAN+rVV10": [10.8, 11.1, 11.4], "rev-vdW-DF2": [10.8, 11.2, 11.4], "optB88-vdW": [8.9, 9.6, 10.1], "spread": [1.9, 1.6, 1.3]}, "notes_on_the_results": {"doubts": ["By r²SCAN+rVV10 at 250 °C its product mostly falls back, so its rate of crossing is an upper limit on its decomposing by this path.", "In C₆H₁₇N₂Si* → CH₂* + C₅H₁₅N₂Si* nothing was followed to the gas. Its products were reached by no joined path, and may still lie far above their lowest places. So the molecule may decompose nearly as fast as it crosses that top.", "Its reaction energy is that of a lower form of the product, to which no way was calculated."]}}, "loss_by_H₂": {"equation": "C₆H₁₇N₂Si* + H₂ → SiMe₂(NMe₂)₂ + H*", "doubts": ["Some of these results are doubtful; see the notes after them."], "reaction_energy_with_the_by_product_in_the_gas_eV": {"r²SCAN+rVV10": 0.63, "rev-vdW-DF2": 0.38, "optB88-vdW": 0.56, "spread": "0.25 eV (40%)"}, "vibrations": "calculated", "log10_rate_per_molecule_per_second": {"r²SCAN+rVV10": [0.7, 1.6, 2.1], "rev-vdW-DF2": [0.1, 0.9, 1.4], "optB88-vdW": [-0.5, 0.5, 1.1], "spread": [1.2, 1.1, 1.0]}, "notes_on_the_results": {"doubts": ["The layer is crowded, in that its weakest molecule gains 1.4 eV less than a lone one in r²SCAN+rVV10. Any one molecule's loss can relieve that, so a fast loss may only thin the layer."]}}}, "TiO₂": {"form": "a layer of SiC₄H₁₂N from SiMe₂(NMe₂)₂, held by Si–O and N–Ti bonds, in place of some of the face's H (SiMe₂(NMe₂)₂ + H* → SiC₄H₁₂N* + C₂H₇N)", "molecules_in_the_cell": 3, "molecules_per_nm2": 2.0, "height_Å": 3.3, "bonds_to_the_face": {"Si–O": {"for_each_molecule": 1.0, "mean_Å": 1.66}, "N–Ti": {"for_each_molecule": 0.3, "mean_Å": 2.46}}, "share_of_the_face_hidden_from_above": 0.75, "widest_opening_from_above_Å": 4.2, "widest_opening_with_one_missing_Å": 7.4, "face's_protons_left_in_the_cell": {"O–H": 3}, "energy_of_adding_the_first_eV": {"r²SCAN+rVV10": -1.43, "rev-vdW-DF2": -1.34, "optB88-vdW": -1.54, "HSE06-D3(BJ)": -1.59, "ωB97M-V": -1.41, "spread": "0.25 eV (17%)"}, "loss_by_heat": {"equation": "C₄H₁₂NOSi* + H* → C₄H₁₃NOSi", "doubts": ["Some of these results are doubtful; see the notes after them."], "reaction_energy_with_the_by_product_in_the_gas_eV": {"r²SCAN+rVV10": 1.57, "rev-vdW-DF2": 1.26, "optB88-vdW": 1.6, "HSE06-D3(BJ)": 1.62, "spread": "0.36 eV (23%)"}, "vibrations": "calculated", "log10_rate_per_molecule_per_second": {"r²SCAN+rVV10": [2.2, 4.5, 5.7], "rev-vdW-DF2": [3.2, 4.9, 6.0], "optB88-vdW": [1.8, 4.5, 5.7], "HSE06-D3(BJ)": [1.6, 4.5, 5.8], "spread": [1.6, 0.4, 0.3]}, "notes_on_the_results": {"doubts": ["A stretch of its way has no located saddle, and a higher one may lie there.", "The layer is crowded, in that its weakest molecule gains 0.3 eV less than a lone one in r²SCAN+rVV10. Any one molecule's loss can relieve that, so a fast loss may only thin the layer."]}}, "loss_by_H₂": {"equation": "C₄H₁₂NOSi* + H₂ → C₄H₁₃NOSi + H*", "doubts": ["Some of these results are doubtful; see the notes after them."], "note": "In r²SCAN+rVV10 its top is crossed far faster than this, and the rate is set by the escape of what leaves.", "reaction_energy_with_the_by_product_adsorbed_eV": {"r²SCAN+rVV10": 1.5, "rev-vdW-DF2": 1.56, "optB88-vdW": 1.58, "HSE06-D3(BJ)": 1.42, "spread": "0.16 eV (11%)"}, "reaction_energy_with_the_by_product_in_the_gas_eV": {"r²SCAN+rVV10": 2.57, "rev-vdW-DF2": 2.41, "optB88-vdW": 2.75, "HSE06-D3(BJ)": 2.53, "spread": "0.34 eV (13%)"}, "vibrations": "calculated", "log10_rate_per_molecule_per_second": {"r²SCAN+rVV10": [-20.5, -14.6, -10.7], "rev-vdW-DF2": [-18.5, -13.2, -10.2], "optB88-vdW": [-22.6, -16.3, -12.1], "HSE06-D3(BJ)": [-20.0, -14.2, -10.4], "spread": [4.1, 3.1, 1.9]}, "notes_on_the_results": {"doubts": ["The layer is crowded, in that its weakest molecule gains 0.3 eV less than a lone one in r²SCAN+rVV10. Any one molecule's loss can relieve that, so a fast loss may only thin the layer."]}}}}, "precursor_on_a_full_layer": {"Ru(0001)": {"note": "These take the layer as given, though r²SCAN+rVV10 doesn't show it to stay at 150 or 250 or 350 °C.", "not_searched": ["The clean face's reaction Ru(EtCp)₂ → Ru(EtCp)* + EtCp* wasn't searched here."], "whole_molecule": {"shortest_distances_Å": {"its H to an inhibitor's N": 2.49}, "height_of_its_Ru_above_the_undisturbed_layer's_highest_heavy_atom_Å": 1.5, "bader_charge_of_the_bound_molecule_e": 0.01, "binding_energy_eV": {"r²SCAN+rVV10": -0.79, "rev-vdW-DF2": -0.65, "optB88-vdW": -0.9, "spread": "0.25 eV (32%)"}, "vibrations": "estimated", "desorption": {"log10_prefactor_per_second_at_250_C": 18.2, "log10_rate_constant_per_second": {"r²SCAN+rVV10": [10.2, 11.7, 12.8], "rev-vdW-DF2": [11.9, "at once", "at once"], "optB88-vdW": [8.8, 10.6, 11.8], "spread": [3.1, null, null]}}}, "fastest_reaction_by_r²SCAN+rVV10_at_250_C": {"equation": "Ru(EtCp)₂ → C₁₄H₁₇Ru* + H*, by C–H scission", "doubts": ["Some of these results are doubtful; see the notes after them."], "sort": "scission of one of its C–H bonds", "lengths_at_its_top_Å": {"C–H, parting": 1.52}, "reaction_energy_eV": {"r²SCAN+rVV10": -0.4, "rev-vdW-DF2": -0.16, "optB88-vdW": -0.4, "spread": "0.24 eV (60%)"}, "vibrations": "estimated", "log10_prefactor_per_second_at_250_C": 12.9, "notes_on_the_results": {"doubts": ["By r²SCAN+rVV10 at 250 °C its H could return within a second, so its rate holds only if that H is carried off.", "Its saddle wasn't followed down to the reactants and the products.", "The search moved inhibitors by up to 1.6 Å across the face, and the energies include that. No barrier to those moves was calculated, so the layer may block more than this shows."]}}}}, "precursor_on_a_layer_with_one_molecule_missing": {"Ru(0001)": {"note": "These take the layer as given, though r²SCAN+rVV10 doesn't show it to stay at 150 or 250 or 350 °C.", "not_searched": ["No further reaction was searched, since in the learned potential the precursor reacts freely with the face itself."], "whole_molecule": {"shortest_distances_Å": {"its H to the face's Ru": 2.92}, "height_of_its_Ru_above_the_undisturbed_layer's_highest_heavy_atom_Å": 0.3, "bader_charge_of_the_bound_molecule_e": -0.09, "binding_energy_eV": {"r²SCAN+rVV10": -1.18, "rev-vdW-DF2": -1.0, "optB88-vdW": -1.32, "spread": "0.32 eV (27%)"}, "vibrations": "estimated", "desorption": {"log10_prefactor_per_second_at_250_C": 18.2, "log10_rate_constant_per_second": {"r²SCAN+rVV10": [5.5, 8.0, 9.6], "rev-vdW-DF2": [7.6, 9.7, 11.0], "optB88-vdW": [3.8, 6.6, 8.5], "spread": [3.8, 3.1, 2.5]}}}, "fastest_reaction_by_r²SCAN+rVV10_at_250_C": {"equation": "Ru(EtCp)₂ → C₁₄H₁₇Ru* + H*, by C–H scission", "doubts": ["Some of these results are doubtful; see the notes after them."], "sort": "scission of one of its C–H bonds", "lengths_at_its_top_Å": {"C–H, parting": 1.43}, "reaction_energy_eV": {"rev-vdW-DF2": -0.75, "optB88-vdW": -1.08}, "vibrations": "estimated", "log10_prefactor_per_second_at_250_C": 13.2, "notes_on_the_results": {"doubts": ["By r²SCAN+rVV10 at 250 °C its H could return within a second, so its rate holds only if that H is carried off.", "Its saddle wasn't followed down to the reactants and the products."]}}}, "TiO₂": {"note": "These take the layer as given, though r²SCAN+rVV10 doesn't show it to stay at 150 or 250 or 350 °C.", "cell": "1.46 nm², with 151 atoms in the slab and its layer, 1×1 k-points and a cutoff of 540 eV", "not_searched": ["The clean face's reaction Ru(EtCp)₂ → Ru(EtCp)* + EtCp* wasn't searched here."], "whole_molecule": {"shortest_distances_Å": {"its Ru to the face's H": 2.63}, "height_of_its_Ru_above_the_undisturbed_layer's_highest_heavy_atom_Å": 0.4, "bader_charge_of_the_bound_molecule_e": 0.06, "binding_energy_eV": {"r²SCAN+rVV10": -1.01, "rev-vdW-DF2": -0.9, "optB88-vdW": -1.27, "HSE06-D3(BJ)": -1.16, "spread": "0.37 eV (37%)"}, "vibrations": "estimated", "desorption": {"log10_prefactor_per_second_at_250_C": 18.2, "log10_rate_constant_per_second": {"r²SCAN+rVV10": [7.5, 9.6, 11.0], "rev-vdW-DF2": [8.8, 10.7, 11.9], "optB88-vdW": [4.4, 7.1, 8.9], "HSE06-D3(BJ)": [5.7, 8.1, 9.7], "spread": [4.4, 3.6, 3.0]}}}, "other_reactions": [{"equation": "O–[C₄H₁₂NSi]* + Ru(EtCp)₂ → O–Ru(EtCp)* + [C₄H₁₂NSi]EtCp*, where the inhibitor's group is in square brackets", "doubts": ["Some of these results are doubtful; see the notes after them."], "r²SCAN+rVV10": {"reaction_energy_eV": 1.99}, "notes_on_the_results": {"doubts": ["At 250 °C its product mostly falls back.", "Its saddle wasn't followed down to the reactants and the products.", "Other bonds changed too, or an inhibitor was pushed up, and the energies include that."]}}]}}, "comparison": {"about": "These are calculated steps on ideal slabs, and no forecast of whether or where a film grows, even where the methods agree. A rule that we built on such steps called 22 of 50 published cases of selective deposition rightly (44%), where always saying “no selectivity” gets 25. What follows comes from the same states as the rates above. The precursor's uptake is how often an empty site gains it for at least a second. Where the bound molecule stays that long, every collision is assumed to count, less any that a calculated saddle before that state turns back. Otherwise it's the collisions times the chance of its likeliest reaction that leaves its central atom there. It has a range where a product can fall back or carry that atom off, or where the whole molecule, if it ignored its neighbours, would fill most sites but leaves within a second, as the further step that uses that state up takes a second or no time. Where r²SCAN+rVV10 has a by-product leave within that second, its calculated exit is the further step, and gives no range. By our own criterion the inhibitor stays where a lone molecule takes the layer's form within 100 s at 100 Pa, and then can't return to the gas within a second. A form that loses an H to a metal, or an acidic one to a bare metallic nitride's N or a metal's adsorbed O (whose hop to the metal is assumed), stays instead unless it's over 0.2 eV uphill in free energy, with that H adsorbed or gone as H₂ at 0.1 Pa, and always where we lack the H's energy. The layer is then taken to be complete, unless heat removes one of its molecules, or takes one over the top of a scission on a metal (other than a β hydrogen's), within a second, which may only thin it, and the precursor then has no rate. Nor has it where a form that wouldn't last crosses such a top, or loses one of two fragments other than H, sooner than it returns to the gas. Otherwise, where no form stays the surface is taken to be clean, though a few molecules may still break there, and where only another form does, whose layer wasn't calculated, the precursor has no rate. A layer is full by our own cut-off on what a further molecule gains, and a missing molecule's site is as it was before the inhibitor came. Further bonds, cross-links and reactions of a molecule's leftover ligands are left out, and only a few sorts of loss were searched. A form that has given off a by-product is assumed not to return, though on a hydroxylated oxide it might, by taking a neighbouring OH's proton.", "the_inhibitor's_fate": {"Ru(0001)": {"note": "These leave out a possible way of decomposing, which wasn't searched.", "r²SCAN+rVV10": ["thins or decomposes", "thins or decomposes", "thins or decomposes"], "rev-vdW-DF2": ["thins or decomposes", "thins or decomposes", "thins or decomposes"], "optB88-vdW": ["thins or decomposes", "thins or decomposes", "thins or decomposes"]}, "TiO₂": {"r²SCAN+rVV10": ["thins or decomposes", "thins or decomposes", "thins or decomposes"], "rev-vdW-DF2": ["thins or decomposes", "thins or decomposes", "thins or decomposes"], "optB88-vdW": ["thins or decomposes", "thins or decomposes", "thins or decomposes"], "HSE06-D3(BJ)": ["thins or decomposes", "thins or decomposes", "thins or decomposes"]}}, "log10_of_the_precursor's_uptake_on_Ru(0001)_over_that_on_TiO₂": {"without the inhibitor": {"r²SCAN+rVV10": ["0.0 to 13.8", 11.3, 9.8], "rev-vdW-DF2": [14.1, 11.6, 10.2], "optB88-vdW": ["0.0 to 10.8", 9.4, 8.0], "spread": [14.1, 2.2, 2.2]}}, "at_250_C": {"the inhibitor": "By r²SCAN+rVV10, on Ru(0001) the inhibitor thins or decomposes, and on TiO₂ it thins or decomposes. On Ru(0001) heat breaks up a better-held molecule of the layer in very roughly 10^-11 s (C₆H₁₇N₂Si* → CH₂* + C₅H₁₅N₂Si*, -0.6 eV), though its fragments may rejoin. What that leaves can differ from the calculated gap. On Ru(0001) H₂ removes a better-held molecule of the layer in about 10^-2 s (C₆H₁₇N₂Si* + H₂ → SiMe₂(NMe₂)₂ + H*, +0.6 eV), which may only thin it, as it's crowded. What that leaves can differ from the calculated gap. On TiO₂ heat removes a better-held molecule of the layer in very roughly 10^-4 s (C₄H₁₂NOSi* + H* → C₄H₁₃NOSi, +1.6 eV). What that leaves can differ from the calculated gap.", "without the inhibitor": "By r²SCAN+rVV10, on Ru(0001) the precursor binds by 3.2 eV and stays, and is assumed to be taken up at every collision, which is an upper limit, as any barrier on its way in is left out. On Ru(0001) its bound state already has a bond far longer than in the gas, and so is partly reacted. On TiO₂ the precursor is taken up by reacting (O–H* + Ru(EtCp)₂ → O–Ru(EtCp)* + EtCpH), at about 10^-7 s⁻¹. Its calculated uptake is at least tenfold faster on Ru(0001) by all 3 methods."}}, "run_times": {"about": "Measured hours of all the calculations that this pair draws on, most of which other records share. A card is a GPU.", "programs": ["dft", "dft", "PET-MAD-S 1.6.0", "simple-dftd3 1.7"], "r²SCAN+rVV10": {"core_hours": 2350.54, "card_hours": 0.7}, "rev-vdW-DF2": {"core_hours": 195.62}, "optB88-vdW": {"core_hours": 201.22}, "HSE06-D3(BJ)": {"core_hours": 16.02, "card_hours": 0.37}, "ωB97M-V": {"core_hours": 0.12, "card_hours": 0.23}, "searches, and other runs": {"core_hours": 885.08, "card_hours": 0.34}}}